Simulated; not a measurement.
{"formula": "Ba2HoSbO6", "space_group": "Fm-3m", "property": "Seebeck coefficient against doping and temperature", "of": {"carriers": "holes"}, "method": {"name": "Boltzmann equation at a constant relaxation time, on r²SCAN's bands with spin–orbit coupling", "program": "VASP 6.6.1 and BoltzTraP2 26.3.1", "known_error": "In our only tests with gaps over 1 eV in r²SCAN, on three oxides and TiCoSb, whose gaps reach 2.2 eV, it fell short of all 14 measured coefficients, typically by a third."}, "notes": ["The bands are VASP's, with its own PAW files, since our DFT code can't give spin–orbit coupling with the PAW files that we made to hold 4f in the core. So their gap without the coupling can differ from the ground state's.", "BoltzTraP2 interpolated the bands from 69 k-points that symmetry leaves distinct, and misses further points near the edges by about 1 meV.", "Each mass is that of one parabolic band with as many holes and the same conductivity or Seebeck coefficient.", "While one sign of carrier conducts, the coefficient depends on how the relaxation time changes with energy, and not on its length. The second set of values has scattering in proportion to the density of states, which in doped crystals missed measurements by more, nearly always falling short, and sometimes had the wrong sign.", "Doping only moves the Fermi level in the static crystal's bands, which is crude at 10²¹ per cm³. Phonon drag and polarons are left out, and whether the crystal can be so doped or so heated isn't calculated.", "The remaining notes are on the crystal's structure and ground state.", "Ho is calculated as trivalent, with its 4f electrons held in the core, so their moment and levels are left out. Its PAW file is pslibrary's, regenerated with an added f projector that was set by agreement with VASP.", "The gap in r²SCAN is usually too narrow, but the 4f levels that are left out, above all Pr's and Tb's, can really lie inside a wide gap, and make the real one narrower still.", "The ground state's values with spin–orbit coupling are our DFT code's without it, plus the changes that VASP finds in r²SCAN, since our DFT code can't add it with our PAW files that hold 4f electrons in the core."], "caution": "Some of these results are doubtful; see the notes after them.", "values": {"net_doping_per_cm3": [1e+18, 1e+19, 1e+20, 1e+21], "seebeck_coefficient_microvolt_per_K": {"300 K": [749, 551, 354, 166], "600 K": [817, 618, 420, 223], "900 K": [848, 649, 451, 252]}, "seebeck_coefficient_with_scattering_by_density_of_states_microvolt_per_K": {"300 K": [690, 492, 300, 142], "600 K": [791, 593, 395, 205], "900 K": [828, 629, 431, 234]}, "conductivity_over_relaxation_time_1e18_per_ohm_m_s": {"300 K": [0.013, 0.13, 1.3, 12], "600 K": [0.012, 0.12, 1.2, 12], "900 K": [0.011, 0.11, 1.1, 11]}, "fermi_level_below_the_valence_band_top_eV": {"300 K": [-0.15, -0.09, -0.03, 0.04], "600 K": [-0.37, -0.25, -0.13, 0.0], "900 K": [-0.6, -0.42, -0.24, -0.05]}, "conductivity_mass_in_electron_masses": {"300 K": [2.2, 2.2, 2.2, 2.3], "600 K": [2.4, 2.4, 2.4, 2.4], "900 K": [2.6, 2.6, 2.6, 2.7]}, "seebeck_mass_in_electron_masses": {"300 K": [7.2, 7.2, 7.2, 7.1], "600 K": [6.1, 6.1, 6.1, 5.8], "900 K": [5.2, 5.2, 5.2, 5.0]}, "highest_power_factor_over_relaxation_time_1e10_W_per_m_K2_s": {"300 K": 34, "600 K": 58, "900 K": 67}, "doping_at_that_power_factor_per_cm3": {"300 K": 1e+21, "600 K": 1e+21, "900 K": 1e+21}, "seebeck_coefficient_at_that_power_factor_microvolt_per_K": {"300 K": 166, "600 K": 223, "900 K": 252}, "gap_of_these_bands_eV": 4.61}, "structure": {"cell": {"a": 8.412}, "sites": [["Ba", "8c", 0.25, 0.25, 0.25], ["Ho", "4a", 0, 0, 0], ["Sb", "4b", 0.5, 0.5, 0.5], ["O", "24e", 0.2632, 0, 0]], "relaxed_in": "r²SCAN", "starting_structure": "a calculated one from the Materials Project"}, "ground_state": {"method": "r²SCAN", "program": "our DFT code", "energy_above_hull_meV_per_atom": 0, "magnetic_order_without_4f_moments": "none"}, "notes_on_the_results": {"notes": ["The bands have a gap of 4.61 eV, against a gap of 4.61 eV without spin–orbit coupling. The 4f electrons of Ho are held in the core. That leaves out their moments, which would scatter the carriers, and their levels, which may lie in the gap and trap them.", "Within 0.3 eV of their top, the valence bands have maxima at Γ (one valley, shared by 2 bands) and at Γ (one valley, 0.02 eV lower).", "The highest power factor is sought among the dopings of 10¹⁷ to 10²¹ per cm³ that give the coefficient the carriers' own sign, and leave the Fermi level within 0.5 eV of the gap. At 300, 600 and 900 K it is still rising at one of those limits."]}, "run_times": {"this_property": ["VASP, r²SCAN single point, 2 runs (10 atoms): 39 s (3×3×3 k-mesh, light settings) and 81 s (5×5×5 k-mesh) on 4 vCPUs (AMD EPYC).", "VASP, r²SCAN single point with band energies (10 atoms, 4×4×4 k-mesh, bands at 34 k-points): 3.1 min on 4 vCPUs (Intel Xeon).", "VASP, r²SCAN+SOC single point with band energies, 3 runs (10 atoms, 4×4×4 k-mesh): from 16 min (bands at 10 k-points) to 49 min (bands at 63 k-points) on 4 vCPUs (AMD EPYC), summing to 85 min.", "BoltzTraP2, band interpolation and Boltzmann transport (10 atoms, 24 bands, 69 irreducible k-points): 9 s on 4 vCPUs (Intel Xeon).", "BoltzTraP2, band interpolation and search for valleys (10 atoms, 24 bands, 69 irreducible k-points): 3 s on 4 vCPUs (Intel Xeon).", "Together these used 6.0 vCPU-hours."]}}